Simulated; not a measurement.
{"formula": "K4ZnAs2", "space_group": "R-3m", "property": "spin–orbit splittings at the band edges", "method": {"name": "r²SCAN with spin–orbit coupling", "program": "dft", "known_error": "In our tests on 11 semiconductors with no atom heavier than tellurium, r²SCAN's split-off energies were typically 5% under the measured ones (in Carrier and Wei, arXiv:cond-mat/0403409), while its gaps are usually too narrow, and its spin splittings have had only one test against measurement (Sakano et al., arXiv:1205.3005)."}, "notes": ["The bands, and so the gap, were made self-consistent with spin–orbit coupling, with no atom moved.", "The crystal has an inversion, which with time reversal keeps every level twofold, so no band's spins are split.", "The remaining notes are on the crystal's structure and ground state.", "The gap in r²SCAN+rVV10 is typically 20 to 30% too narrow, by our tests."], "structure": {"cell": {"a": 5.69, "c": 26.706}, "sites": [["K", "6c", 0, 0, 0.2085], ["K", "6c", 0, 0, 0.3829], ["Zn", "3a", 0, 0, 0], ["As", "6c", 0, 0, 0.0854]], "relaxed_in": "r²SCAN+rVV10", "starting_structure": "a measured one from the Crystallography Open Database"}, "values": {"r²SCAN_gap_without_the_coupling_eV": 1.18, "r²SCAN_gap_with_the_coupling_eV": 1.17, "valence_top_at": "Γ", "conduction_bottom_at": "Γ", "valence_spin_splitting_meV": 0, "valence_spin_splitting_coefficient_α_eV_Å": 0, "conduction_spin_splitting_meV": 0, "conduction_spin_splitting_coefficient_α_eV_Å": 0}, "ground_state": {"method": "r²SCAN+rVV10", "program": "dft", "energy_above_hull_meV_per_atom": 0, "magnetic_order": "none"}, "notes_on_the_results": {"notes": ["Without the coupling, neither edge is a threefold level that lies clear of the other bands, so no split-off energy is given."]}, "run_times": {"this_property": ["r²SCAN single point, 2 runs (7 atoms): 5 s (32 k-points) and 8 s (196 k-points) on 4 vCPUs (AMD EPYC).", "r²SCAN single point with band energies, 3 runs (7 atoms, 32 k-points): from 6 s (bands at 12 k-points) to 10 s (bands at 47 k-points) on 4 vCPUs (AMD EPYC), summing to 23 s.", "r²SCAN+SOC single point with band energies (7 atoms, 32 k-points, with a search for the band edges over many further k-points): 9 s on 16 vCPUs (AMD EPYC).", "Together these used 4.8 vCPU-minutes."]}}